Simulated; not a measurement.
{"formula": "CaZrO3", "space_group": "Pnma", "property": "the elastic constants, and the bulk, shear and Young's moduli", "method": {"name": "small strains, starting from the crystal as relaxed in rev-vdW-DF2", "program": "VASP 6.6.1", "run_in": "rev-vdW-DF2", "as_run": ["VASP strained the relaxed crystal, in rev-vdW-DF2."], "in_general": "The cell is strained slightly along each independent direction, its atoms are relaxed, and the elastic constants are read from the stresses, in the ground state's own method and magnetic order. The moduli are Hill's means for a dense polycrystal at 0 K. They say how a perfect crystal gives at first, and nothing of when it yields or breaks. Our DFT code, VASP or ABINIT gives the forces and stresses, and our own scripts fit the constants to them. Outside our DFT code they also relax the atoms, and they correct VASP's stress for its cutoff."}, "notes": ["VASP strained the relaxed crystal, in rev-vdW-DF2."], "values": {"bulk_modulus_in_GPa": 157, "shear_modulus_in_GPa": 90, "Young's_modulus_in_GPa": 226}, "structure": {"cell": {"a": 5.776, "b": 8.015, "c": 5.576}, "sites": [["Ca", "4c", 0.0524, 0.25, 0.4861], ["Zr", "4a", 0, 0, 0], ["O", "4c", 0.4575, 0.25, 0.6095], ["O", "8d", 0.1994, 0.5581, 0.6965]], "relaxed_in": "rev-vdW-DF2", "starting_structure": "a measured one from the Crystallography Open Database"}, "notes_on_the_results": {"notes": ["Elastic constants in GPa (atoms relaxed under strains of about 1%, x along a and y in the plane of a and b): C₁₁ = 299, C₁₂ = 87.2, C₁₃ = 114, C₂₂ = 281, C₂₃ = 86.7, C₃₃ = 257, C₄₄ = 80.7, C₅₅ = 93.9, C₆₆ = 92.0.", "A polycrystal, by Hill's mean: bulk modulus 157 GPa, shear modulus 89.5 GPa, Young's modulus 226 GPa, Poisson's ratio 0.26."]}, "run_times": {"this_calculation": ["The learned potential PET-OMat, finite-difference Hessian to precondition DFT's relaxation, 7 runs (20 atoms): 8 to 9 s each on 4 vCPUs (Intel Xeon), summing to 61 s.", "VASP, rev-vdW-DF2 relaxation in a fixed cell for the elastic constants, 7 runs (20 atoms, 72 k-points): from 2.2 min (2 steps) to 5.6 min (3 steps) on 32 vCPUs, summing to 27 min.", "Together these used 14 vCPU-hours."]}}